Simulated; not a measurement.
{"formula": "Yb2Ge2O7", "space_group": "Fd-3m", "property": "band gap and magnetic moments under pressure", "method": {"name": "r²SCAN, from cells of slightly less and more volume with the shape and atoms relaxed, at 0 K", "program": "dft", "known_error": "In our tests of r²SCAN on nine mostly stiff crystals without moments, the gap's dE/d ln V was on average 1.0 eV from the measured one and its dE/dP 7 meV per GPa, though a soft crystal's error per GPa can be many times that, and those tests say nothing of a magnet's slopes."}, "notes": ["The slopes leave out spin–orbit coupling, which can change them.", "The remaining notes are on the crystal's structure and ground state.", "r²SCAN binds trivalent Yb too weakly, by about 0.6 eV for each Yb atom beyond its usual error, and divalent YbCl₂ by 0.4, in our tests against measurement. It also puts Yb's filled 4f levels too high, which narrows the gap of a compound of divalent Yb or closes it.", "Beside the open 4f shell of trivalent Ce, Eu or Yb, the gap in r²SCAN usually opens at the 4f levels, and was 4 to 8 times too narrow in our tests on five oxides.", "With spin–orbit coupling a gap in r²SCAN is usually too narrow, so it needn't be nearer the real one than the gap without.", "r²SCAN can choose the wrong magnetic order, or give one to a crystal that really has none."], "caution": "Some of these results are doubtful; see the notes after them.", "values": {"gap_slope_with_pressure_meV_per_GPa": 2.7, "gap_slope_with_log_volume_eV": -0.61, "least_direct_gap_slope_with_log_volume_eV": -0.61, "log_moment_slope_with_log_volume": 0.03, "hydrostatic_bulk_modulus_GPa": 221}, "structure": {"origin_choice": 2, "cell": {"a": 9.83}, "sites": [["Yb", "16c", 0, 0, 0], ["Ge", "16d", 0.5, 0.5, 0.5], ["O", "8a", 0.125, 0.125, 0.125], ["O", "48f", 0.4222, 0.125, 0.125]], "relaxed_in": "r²SCAN", "starting_structure": "a measured one from the Crystallography Open Database"}, "ground_state": {"method": "r²SCAN", "program": "dft", "energy_above_hull_meV_per_atom": 0, "band_gap_eV": 0.81, "band_gap_with_spin_orbit_eV": 0.63, "magnetic_order": "ferromagnetic", "kind_of_order_is_decided_in_this_method": false}, "notes_on_the_results": {"notes": ["With 2% less and more volume (steps of 0.02 in ln V), and the shape and atoms relaxed, in the same magnetic order, the pressure changes by +4.61 and −4.22 GPa, which is a bulk modulus of 221 GPa.", "The r²SCAN gap changes by +11 meV when squeezed and by −13 meV when stretched, so dE/d ln V is −0.61 eV and dE/dP is 2.7 meV per GPa.", "The gap stays direct, so the least direct gap has nearly the same slope.", "The integral of the spin density's size, which is 0.19 μB per atom, changes by −0.04% when squeezed and by +0.06% when stretched, so d ln m/d ln V is 0.03. The net moment doesn't change.", "A slope of under 1 eV in the volume is within the method's error, so even its sign is unsure.", "The remaining notes are on the crystal's structure and ground state.", "The magnetic order is undecided, since the lowest states are too close to rank with confidence.", "The gap depends on the order: in r²SCAN and on the same k-points, another state, with opposed spins and no net moment, has a gap that is 0.08 eV wider."]}, "run_times": {"this_property": ["r²SCAN relaxation in a fixed cell, 3 runs (22 atoms, 6×6×6 k-mesh, spin-polarised): from 31 s (1 step) to 49 s (3 steps) on 16 vCPUs (AMD EPYC), summing to 2.1 min.", "r²SCAN single point with band energies, 3 runs (22 atoms, 6×6×6 k-mesh, bands at 23 k-points, spin-polarised): 25 to 33 s each on 16 vCPUs (AMD EPYC), summing to 86 s.", "Together these used 57 vCPU-minutes."]}}